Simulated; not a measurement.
{"formula": "Rh2Si", "space_group": "Pnma", "property": "relaxed structure and ground state", "method": {"name": "r²SCANh", "program": "dft", "in_general": "The crystal is relaxed with density functional theory in a plane-wave PAW code, using r²SCANh, a hybrid of r²SCAN with a tenth of exact exchange, with spin. DFT starts from a learned potential's guess (PET-MAD or PET-OMat) where that lies near the starting structure, and from the starting structure too where the guess goes far. A few collinear magnetic orders are tried wherever a moment survives, and the relaxation keeps the starting symmetry unless such an order lowers it. All this is at 0 K, for perfectly ordered crystals, without zero-point energy, spin–orbit coupling, a Hubbard U or long-range dispersion forces. Here r²SCAN relaxes each crystal first and searches its magnetic orders. r²SCANh then relaxes it again on a coarser k-mesh, and its energy is corrected to the usual mesh by the change that r²SCAN shows between the two. That leaves an error of about 2 meV per atom in an insulator, and up to 20 in a metal. Where both functionals give a crystal no moments and a gap of over 0.15 eV, and r²SCAN shows that the coarser mesh displaces its structure, that is corrected in the same way."}, "notes": ["r²SCANh began from r²SCAN's result, and ran on a coarser k-mesh. Its energy is corrected to the usual mesh by the change that r²SCAN shows between the two, which in a metal leaves it uncertain by 5 to 20 meV per atom."], "values": {"volume_Å3_per_atom": 12.99, "density_g_per_cm3": 9.97, "formation_energy_eV_per_atom": -0.853, "band_gap_eV": 0.0, "magnetic_order": "ferromagnetic", "net_spin_moment_μB_per_formula_unit": 0.36, "largest_atomic_spin_moment_μB": 0.24}, "structure": {"cell": {"a": 5.424, "b": 3.924, "c": 7.322}, "sites": [["Rh", "4c", 0.0255, 0.25, 0.197], ["Rh", "4c", 0.1598, 0.25, 0.5705], ["Si", "4c", 0.2233, 0.25, 0.8949]], "relaxed_in": "r²SCANh", "starting_structure": "a calculated one from the Materials Project", "before_relaxation": {"space_group": "Pnma", "cell": {"a": 5.457, "b": 3.926, "c": 7.376}, "sites": [["Rh", "4c", 0.027, 0.25, 0.1964], ["Rh", "4c", 0.159, 0.25, 0.5699], ["Si", "4c", 0.2232, 0.25, 0.8937]]}}, "notes_on_the_results": {"notes": ["Relaxed Rh₂Si: space group Pnma, 12 atoms in the primitive cell, 12.99 Å³ per atom, 9.97 g/cm³", "Neighbours: Rh1 has 5 Si (1 at 2.46, 2 at 2.47 and 2 at 2.79 Å) and 8 Rh at 2.76 to 2.83 Å. Rh2 has 5 Si (4 at 2.38 to 2.43 and 1 at 3.07 Å) and 8 Rh at 2.76 to 2.83 Å. Si has 10 Rh (7 at 2.38 to 2.47 and 3 at 2.79 to 3.07 Å). The shortest Si–Si distance is 3.44 Å.", "Formation energy: −0.853 eV per atom, from fcc Rh (space group Fm-3m) and Si (space group Fd-3m).", "Magnetism: ferromagnetic, with a net moment of 0.36 μB per formula unit (μ₀M = 0.107 T). The moments within atomic spheres, whose radii are about 0.4 of each atom's shortest bond and so grow with it, are Rh1 0.24, Rh2 0.16 μB. r²SCAN gives smaller moments or none. These came from a start with parallel high spins in r²SCANh, which ended 2 meV per atom below its run from r²SCAN's state, before any atom moved. Opposed spins of that size weren't tried, so they may lie lower.", "r²SCAN had relaxed the crystal to 13.13 Å³ per atom.", "Band gap (r²SCANh): none, so it is a metal."]}, "run_times": {"this_calculation": ["r²SCAN single point, 14 runs (12 atoms): from 5 s (108 k-points) to 20 s (540 k-points) on 4 vCPUs (AMD EPYC), summing to 3.1 min.", "r²SCAN single point, 3 runs (12 atoms, spin-polarised): from 6 s (210 k-points, light settings) to 11 s (540 k-points) on 16 vCPUs (AMD EPYC), summing to 28 s.", "r²SCAN relaxation (12 atoms, 240 k-points, 7 steps): 7 s on 16 vCPUs (AMD EPYC).", "r²SCANh single point, 3 runs (12 atoms, 108 k-points): from 52 s to 5.8 min (spin-polarised) on 16 vCPUs (AMD EPYC), summing to 11 min.", "r²SCANh relaxation, 2 runs (12 atoms, 108 k-points): 6.7 min (7 steps) and 13 min (spin-polarised, 5 steps) on 16 vCPUs (AMD EPYC).", "Together these used 8.6 vCPU-hours."]}}